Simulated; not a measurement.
{"formula": "CaCuTeF", "space_group": "P4/nmm", "property": "band gap under pressure", "method": {"name": "r²SCAN, from cells of slightly less and more volume with the shape and atoms relaxed, at 0 K", "program": "dft", "known_error": "In our tests of r²SCAN on nine mostly stiff crystals without moments, the gap's dE/d ln V was on average 1.0 eV from the measured one and its dE/dP 7 meV per GPa, though a soft crystal's error per GPa can be many times that."}, "notes": ["The slopes leave out spin–orbit coupling, which can change them.", "The remaining notes are on the crystal's structure and ground state.", "r²SCAN puts Cu's and Ag's filled d levels too high, so such a compound's gap is typically 0.6 to 1.1 eV too narrow, and can close.", "With spin–orbit coupling a gap in r²SCAN is usually too narrow, so it needn't be nearer the real one than the gap without."], "caution": "Some of these results are doubtful; see the notes after them.", "values": {"gap_slope_with_pressure_meV_per_GPa": null, "gap_slope_with_log_volume_eV": null, "least_direct_gap_slope_with_log_volume_eV": null, "hydrostatic_bulk_modulus_GPa": 62.9}, "structure": {"origin_choice": 2, "cell": {"a": 4.064, "c": 9.116}, "sites": [["Ca", "2c", 0.25, 0.25, 0.364], ["Cu", "2a", 0.75, 0.25, 0], ["Te", "2c", 0.25, 0.25, 0.8142], ["F", "2b", 0.75, 0.25, 0.5]], "relaxed_in": "r²SCAN", "starting_structure": "a calculated one from the Alexandria database"}, "ground_state": {"method": "r²SCAN", "program": "dft", "energy_above_hull_meV_per_atom": 49, "band_gap_eV": 2.22, "band_gap_with_spin_orbit_eV": 2.06, "magnetic_order": "none"}, "notes_on_the_results": {"notes": ["With 2% less and more volume (steps of 0.02 in ln V), and the shape and atoms relaxed, the pressure changes by +1.31 and −1.20 GPa, which is a bulk modulus of 62.9 GPa. Each 1% of volume changes a by 0.28% and c by 0.44%.", "The r²SCAN gap changes by +27 meV when squeezed and by −56 meV when stretched. Those make no single slope. The squeezed side alone gives a dE/d ln V of −1.37 eV and the stretched side −2.80, and neither counts as a result.", "The least direct gap changes by −9 meV when squeezed and by −92 meV when stretched. Those make no single slope. The squeezed side alone gives a dE/d ln V of 0.43 eV and the stretched side −4.59, and neither counts as a result."]}, "run_times": {"this_property": ["r²SCAN relaxation in a fixed cell, 5 runs (8 atoms, 256 k-points): from 7 s (1 step) to 16 s (3 steps) on 4 vCPUs (AMD EPYC), summing to 60 s.", "r²SCAN single point with band energies, 3 runs (8 atoms, 64 k-points, bands at 25 k-points): 6 to 7 s each on 4 vCPUs (AMD EPYC), summing to 19 s.", "Together these used 5.3 vCPU-minutes."]}}